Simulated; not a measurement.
{"formula": "V2MoO8", "space_group": "Cmm2", "property": "point defect", "of": {"defect": "Mo vacancy"}, "method": {"name": "r²SCAN+rVV10 supercell at one k-point, searched from several starting structures in PBEsol, corrected for its size, and set against HSE06's band edges", "program": "VASP 6.6.1, with our DFT code for the band edges and the permittivity, and pydefect 0.10.1 for the correction", "known_error": "This sort of defect wasn't checked systematically, but donors' levels deeper than 0.1 eV were 0.4 eV from measured ones on average, and anion vacancies' 0.6 eV; formation energies were 0.5 eV off for Schottky and Frenkel pairs, nearly all in halides, and a like calculation of neutral oxygen vacancies was 0.8 eV off."}, "notes": ["Only the nearest neighbours are listed, so longer bonds may be left out.", "The remaining notes are on the crystal's structure and ground state.", "A real form can lie above another if it is made at high pressure or temperature. DFT can also misrank two forms, as r²SCAN puts rutile above anatase, and hcp Co above bcc.", "The gap in r²SCAN+rVV10 is typically 20 to 30% too narrow, by our tests."], "caution": "Some of these results are doubtful; see the notes after them.", "values": {"stable_charges": null, "transition_levels": null, "formation_energy_with_fermi_level_at_valence_band_top_eV": null, "formation_energy_with_fermi_level_in_mid_gap_eV": null}, "structure": {"cell": {"a": 3.641, "b": 19.144, "c": 4.062}, "sites": [["V", "4e", 0, 0.1878, 0], ["Mo", "2a", 0, 0, 0.0238], ["O", "2a", 0, 0, 0.6062], ["O", "2b", 0, 0.5, 0.1215], ["O", "4e", 0, 0.0978, 0.0993], ["O", "4e", 0, 0.1869, 0.6101], ["O", "4e", 0, 0.291, 0.0839]], "relaxed_in": "r²SCAN+rVV10", "starting_structure": "a calculated one from the Materials Project"}, "ground_state": {"method": "r²SCAN+rVV10", "program": "our DFT code", "energy_above_hull_meV_per_atom": 48, "magnetic_order": "none"}, "notes_on_the_results": {"notes": ["By its imaginary polar vibration the perfect crystal would distort at 0 K, and these numbers are for the undistorted form.", "Charges from +2 to −6 were calculated, in a supercell of 99 atoms whose images lie 10.9 Å apart. There, at one mean-value k-point, away from Γ, VASP relaxed 70 defect structures with PBEsol, and then, with r²SCAN+rVV10, the best at each charge that the defect held. A relaxation stops, often at its first step in the second functional, once it is predicted to gain under 4 meV more in the first or 8 meV in the second, and that gain is counted. One that runs out of steps may have up to 50 meV left. The size correction (after Kumagai and Oba) uses a static permittivity taken as 6 to over 200 by axis. In our DFT code's perturbation theory with r²SCAN a polar vibration is imaginary, at 140i cm⁻¹, so the crystal has no static permittivity of its own, and that vibration is taken as real and very soft.", "The band edges are HSE06's, by our DFT code, 2.1 eV apart. Aligned by the mean electrostatic potential, HSE06's valence-band top lies 0.68 eV below r²SCAN+rVV10's, and its conduction-band bottom 0.29 eV above r²SCAN+rVV10's, whose gap is 1.14 eV with the supercell's settings. Unless it is said below, a deep level stays put while those edges move, so its depth changes by that edge's shift.", "The defect's levels aren't settled, since the perfect crystal itself gains by the distortion that the defect sets off.", "What follows is what came out all the same, and none of it is settled. Started from the distortion around one of the defect's states, the perfect supercell falls by 0.11 eV in PBEsol, and each state's energy may hold a gain of that kind. As the Fermi level rises through the gap, the defect's charge goes from +2 to −6. (+2/−6) isn't settled: at a charge of −5, its hole might trap itself in so polar a crystal, and no distortion that would trap it was calculated. Whatever that state's energy, the charges −4 and −6 cross 0.35 eV above the valence-band top and 1.77 eV below the conduction-band bottom. The charge of +2 may not be stable at all, since the state at a charge of −5 may lie lower.", "At a charge of −6, its 5 nearest O (at first 1.70 to 1.90 Å away) move by 0.1 to 0.6 Å outwards. At a charge of +2, one O atom nearby moves 2.4 Å, into the empty site, and then has 2 O at 1.25 to 1.30 Å, while 3 other O atoms move 1.4 to 2.2 Å, and 5 atoms have between them formed 3 O–O bonds of 1.25 to 1.40 Å.", "Formation energy, not settled: 4.95 eV with the Fermi level in mid-gap (2.83 eV at the valence-band top and 0.44 eV at the conduction-band bottom), under the conditions of growth that favour the defect most, with a chemical potential, counted from the element at 0 K, of −5.08 eV for Mo, in equilibrium with O₂ gas at 1000 K and 1 bar and solid MoO₃. Under the conditions that favour it least, it costs 0.77 eV more. These energies put the crystal 48 meV per atom above its competing phases of other formulas, so it is taken as level with them, which narrows the chemical potentials' range or fixes them.", "At a charge of −4 or above, the vacancy's holes can bond the anions around it in many ways. So further starting structures brought those anions together, or moved one towards the empty site. The most promising new structures, if any, were also relaxed in r²SCAN+rVV10, and count where it finds them clearly lower. A still lower one isn't ruled out. At a charge of −6 the correction for the cell's size is −3.5 eV. It takes the charge as a point, and hasn't been tested here at so high a charge, so what rests on that state is less sure than usual. Not every starting structure settled in the search for a distortion that traps an electron at a charge of +2, so a lower state at a charge of +1 may have been missed.", "These further numbers aren't settled. By r²SCAN+rVV10's own states, at +2, +1, 0, −1, −2, −3, −4, −5 and −6, (−5/−6) lies 0.24 eV inside the valence band, and (+2/−6) lies 0.83 eV below the conduction-band bottom. At a charge of +1 the search for a trapped electron found one that is bound by 0.28 eV, but its level reached the gap's other edge, where this method can't follow it. The distortion that traps the electron costs 0.59 eV, so that its light would peak at 1.25 eV.", "The remaining notes are on the crystal's structure and ground state.", "Another structure of this formula, one from the Materials Project in space group Cm, lies 17 meV per atom below the crystal."]}, "run_times": {"this_property": ["Our DFT code, r²SCAN single point (11 atoms, 80 k-points): 5 s on 4 vCPUs (Intel Xeon 6975P-C).", "Our DFT code, r²SCAN single point (11 atoms, 320 k-points): 5 s on 16 vCPUs (AMD EPYC).", "Our DFT code, r²SCAN single point with band energies, 4 runs (11 atoms): from 8 s (80 k-points, bands at 13 k-points) to 12 s (189 k-points, bands at 4 k-points) on 4 vCPUs, summing to 43 s.", "Our DFT code, HSE06 single point with band energies (11 atoms, 100 k-points, bands at 4 k-points): 56 s on 16 vCPUs (AMD EPYC).", "Our DFT code, r²SCAN DFPT Γ-point phonons, permittivity and Born charges with their ground state (11 atoms, 100 k-points, further k-points of its own for the field's response): 3.1 min on 4 vCPUs (Intel Xeon).", "pydefect, finite-size charge corrections, 74 runs: 4 to 14 s each on 4 vCPUs, summing to 7.2 min.", "Its runs, timed or not, include those on the perfect crystal, and any on an element, but not those behind its hull of competing phases."]}}